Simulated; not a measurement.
{"subject": "Diffusion of one Co adatom on Al(110)", "series": ["Adatoms on Al(110), in which the adatom changes", "Co adatoms on metals' fcc (110) faces, in which the substrate's metal changes"], "substrate": "The cell has Al₈₄ and one adatom, in 11.28 × 11.97 Å at 90°, and is 24.0 Å high. It was cut from the fcc crystal (a = 3.990 Å in r²SCAN+rVV10), with close-packed rows along x, and its lowest 36 atoms are held. The clean slab was relaxed in each semilocal method, also from one random shake, which found nothing lower by over 0.02 eV. No other reconstruction was tried, whatever the real face does.", "method": {"r²SCAN+rVV10": "Plane-wave PAW in the DFT code, with a cutoff of 510 eV (the middle of a smooth one), 3 × 3 k-points centred on Γ, Gaussian smearing of 0.15 eV extrapolated to zero, and a dipole correction. Spin is collinear, with a free moment. Each site and saddle is converged to 0.03 eV/Å on DFT's own forces, and each saddle's DFT curvature along its path is negative or nearly zero, unless a doubt says otherwise. Forces had an SCF tolerance of 1e-6 eV an atom, which is looser than the default. Each energy had the default, and the program's search for lower electronic states.", "PBEsol": "Converged in the same way at its own lattice constant (+0.6%), with a cutoff of 420 eV. Its points began at r²SCAN+rVV10's, and it had no search of its own for other sites or paths.", "RPBE": "Converged in the same way at its own lattice constant (+1.9%), with a cutoff of 420 eV. Its points began at r²SCAN+rVV10's, and it had no search of its own for other sites or paths.", "search": "The learned potential PET-OMat-S v1.0.0, corrected to this case's 28 r²SCAN+rVV10 points, proposed the structures. From 7 unlike places it found 2 sites and traced 3 paths between sites, and 2 exchanges with one surface atom, of which DFT followed the lowest if it came within about 0.6 eV of the hops. Every energy here is DFT's, but which sites a saddle joins, and the stability of each point in other directions, rest on that corrected potential.", "left_out": "The energies have no zero-point or thermal part, and no spin–orbit coupling. The cell is neutral, and the surface has no defects but those named."}, "known_errors": ["Against 87 measured barriers on flat faces, mostly of metals, r²SCAN+rVV10's median error is 26% (0.08 eV), more often too high than too low, which misses our mark of 20%. Between cases that share an adatom or a substrate and differ by over 0.1 eV, it has the right order in 169 of 186 pairs, with a mean error of 47% of the mean difference. The measurements have errors too, and those of different laboratories sometimes differ severalfold. On the 67 that all three have, the median errors are 25% in r²SCAN+rVV10, 26% in PBEsol and 19% in RPBE.", "Against 26 measured adsorption energies of metal atoms, nearly all on metals, r²SCAN+rVV10's median error is 26% (0.53 eV; always guessing the measured median gives 15%), and it binds too strongly in 21. That misses our mark of 10%.", "A harder search from other starts, begun on another potential, was made for 24 random cases of this sort. It changed none of 31 barriers by over 0.03 eV, and 2 more had a value in only one of the searches. Rearranged structures are only met by chance, and it met one over 0.1 eV below the usual search's lowest in 1 of those cases. In one its lowest site was 1.6 eV (20%) higher.", "In 15 random cases on flat metals, two more layers with a finer k-mesh and more vacuum changed barriers by a mean of 0.01 eV (2% of their mean size) and at most 0.03 eV, and adsorption energies by a mean of 0.04 eV (1% or less of their mean size) and at most 0.14 eV. In 1 case the larger cell gave no barrier. In one more the two cells' lowest sites were unlike structures, 2.8 eV apart.", "In 11 random cases on flat metals, a wider cell changed barriers by a mean of 0.01 eV (3% of their mean size) and at most 0.07 eV, and adsorption energies by a mean of 0.04 eV (1% of their mean size) and at most 0.11 eV. In one more the two cells' lowest sites were unlike structures, 1.1 eV apart."], "meanings": "An adsorption energy is from the clean slab and the free atom, and is negative where the atom binds. A barrier for hopping is the highest saddle on the lowest route that was found from the adatom's lowest site to a copy of it, less that site's energy. A structure counts as rearranged, and not as a site, if an atom of the slab has left its place, or if the adatom lies over 2 Å below where it would touch the slab from above (by covalent radii). In an exchange the adatom takes a surface atom's place, and that atom becomes the adatom. Its barrier also counts from the lowest site.", "doubts": ["Some of these results are doubtful; see the notes after them."], "energies_eV": {"barrier for hopping, in the easiest direction": {"r²SCAN+rVV10": 0.708, "PBEsol": 0.746, "RPBE": 0.692}, "barrier for hopping, in any other direction": {"r²SCAN+rVV10": 1.735, "PBEsol": 1.739, "RPBE": 1.449}, "barrier for exchange with a surface atom": {"r²SCAN+rVV10": 0.471, "PBEsol": 0.408, "RPBE": 0.413}, "adsorption energy": {"r²SCAN+rVV10": -4.492, "PBEsol": -5.821, "RPBE": -4.432}, "adsorption energy in the rearranged structure": {"r²SCAN+rVV10": -5.095}}, "agreement_between_methods": ["The barrier for hopping spans 0.054 eV among these 3 methods, or 8% of their mean size.", "The adsorption energy spans 1.389 eV among these 3 methods, or 28% of their mean size.", "Of the easiest hop and exchange, exchange is lower in r²SCAN+rVV10, PBEsol and RPBE.", "They agree on the sign of each energy that more than one of them gives."], "rates_per_second": {"about": "At 25, 100, 250 and 400 °C, for crossing one copy of that saddle from the site that its barrier counts from, by transition-state theory with no tunnelling or recrossing. Every method takes r²SCAN+rVV10's prefactors, which treat the adatom alone, on a held slab, as a quantum harmonic oscillator. The prefactors haven't been checked against measurements, and an error of 0.1 eV in a barrier changes a rate 49-fold at 25 °C and 5.6-fold at 400 °C.", "hopping, in the easiest direction": {"prefactor": "6.7e12, 6.5e12, 6.5e12, 6.4e12 (from vibrations of 4.6, 6.5 and 6.6 THz at the site, and 4.9 and 6.4 THz across the saddle)", "r²SCAN+rVV10": "7.2e0, 1.8e3, 9.8e5, 3.2e7", "PBEsol": "1.6e0, 5.5e2, 4.2e5, 1.7e7", "RPBE": "1.3e1, 3.0e3, 1.4e6, 4.2e7", "fastest_over_slowest": "8.2, 5.4, 3.3, 2.5"}, "hopping, in any other direction": {"prefactor": "6.7e12, 6.5e12, 6.5e12, 6.4e12 (assumed to be that for hopping in the easiest direction, so these rates may be tenfold off or more)", "r²SCAN+rVV10": "3.1e-17, 2.4e-11, 1.2e-4, 6.6e-1", "PBEsol": "2.7e-17, 2.1e-11, 1.1e-4, 6.1e-1", "RPBE": "2.1e-12, 1.8e-7, 7.1e-2, 9.1e1", "fastest_over_slowest": "8.0e4, 8.3e3, 6.2e2, 1.5e2"}, "exchange with a surface atom": {"prefactor": "6.7e12, 6.5e12, 6.5e12, 6.4e12 (assumed to be that for hopping in the easiest direction, so these rates may be tenfold off or more)", "r²SCAN+rVV10": "7.3e4, 2.8e6, 1.9e8, 1.9e9", "PBEsol": "8.4e5, 2.0e7, 7.6e8, 5.7e9", "RPBE": "7.0e5, 1.7e7, 6.8e8, 5.2e9", "fastest_over_slowest": "12, 7.1, 4, 3"}}, "routes_in_r²SCAN+rVV10": {"barrier for hopping, in the easiest direction": "The route runs along the close-packed rows. On the corrected potential the route has 2 moves, of 1.1 and 1.8 Å, and advances by (-2.8, 0.0) Å.", "barrier for hopping, in any other direction": "The route runs across the close-packed rows. On the corrected potential the route has 1 move, of 4.0 Å, and advances by (0.0, 4.0) Å.", "barrier for exchange with a surface atom": "On the corrected potential the Al atom that is pushed out ends 4.1 Å from where the adatom was, across the close-packed rows."}, "sites_and_saddles_in_r²SCAN+rVV10": {"lowest site": {"place": "0.5 Å from a hollow of the trough", "nearest_neighbours_A": "1 Al at 2.21, 2 Al at 2.34, 1 Al at 2.46, 1 Al at 2.47, 1 Al at 2.60", "height_over_the_clean_slab's_outermost_atom_A": 0.45, "most_displaced_atom_of_the_slab": "Al, by 0.42 Å", "adatom's_Hirshfeld_moment_muB": 0.0, "change_in_the_work_function_eV": 0.07, "atoms_around_the_adatom_A": "Co 0.00 0.00 0.00; Al -0.55 0.00 -2.14; Al 0.94 -2.12 -0.33; Al 0.94 2.12 -0.33; Al -1.84 1.60 -0.37; Al -1.84 -1.60 -0.36; Al 2.17 0.00 -1.44; Al 0.92 2.05 -3.24; Al 0.92 -2.06 -3.24; Al -3.45 0.00 -1.94"}, "saddle of the hop in the easiest direction": {"energy_over_the_lowest_site_eV": 0.708, "place": "a long bridge, in the trough", "nearest_neighbours_A": "2 Al at 2.30, 2 Al at 2.38", "height_over_the_clean_slab's_outermost_atom_A": 0.59, "most_displaced_atom_of_the_slab": "Al, by 0.24 Å", "adatom's_Bader_charge_e": -2.09, "adatom's_Hirshfeld_moment_muB": 1.27, "cell's_moment_muB": 1.23, "change_in_the_work_function_eV": 0.0, "adatom's_rough_share_of_the_motion_along_the_path": 0.69, "atoms_around_the_adatom_A": "Co 0.00 0.00 0.00; Al 0.00 2.23 -0.55; Al 0.00 -2.23 -0.55; Al -1.41 0.00 -1.92; Al 1.41 0.00 -1.92; Al 2.80 1.97 -0.56; Al -2.80 1.97 -0.56; Al -2.80 -1.97 -0.56; Al 2.81 -1.98 -0.56; Al 0.00 2.04 -3.38; Al 0.00 -2.04 -3.38"}, "saddle of the hop in another direction": {"energy_over_the_lowest_site_eV": 1.735, "nearest_neighbours_A": "1 Al at 2.24, 1 Al at 2.26, 2 Al at 2.53", "height_over_the_clean_slab's_outermost_atom_A": 1.34, "most_displaced_atom_of_the_slab": "Al, by 0.82 Å", "adatom's_Hirshfeld_moment_muB": 1.68, "cell's_moment_muB": 1.88, "change_in_the_work_function_eV": -0.06, "adatom's_rough_share_of_the_motion_along_the_path": 0.44, "atoms_around_the_adatom_A": "Co 0.00 0.00 0.00; Al 1.95 -0.02 -1.11; Al -1.98 -0.02 -1.10; Al -0.01 -1.70 -1.87; Al -0.01 1.66 -1.91; Al 1.36 -0.02 -3.95; Al -1.38 -0.02 -3.94"}, "saddle of the exchange": {"energy_over_the_lowest_site_eV": 0.471, "nearest_neighbours_A": "1 Al at 2.20, 1 Al at 2.33, 1 Al at 2.35, 1 Al at 2.40, 1 Al at 2.45", "height_over_the_clean_slab's_outermost_atom_A": 0.05, "most_displaced_atom_of_the_slab": "Al, by 0.89 Å", "adatom's_Hirshfeld_moment_muB": 0.0, "change_in_the_work_function_eV": 0.1, "adatom's_rough_share_of_the_motion_along_the_path": 0.38, "atoms_around_the_adatom_A": "Co 0.00 0.00 0.00; Al -1.17 0.68 -1.74; Al 0.64 -2.21 0.36; Al 1.94 0.47 -1.24; Al 0.43 2.36 -0.01; Al -2.09 -1.27 -0.12; Al 0.41 -1.42 -2.49; Al -2.38 2.39 -0.03; Al 3.34 -1.59 0.00; Al 0.45 2.60 -2.86; Al -1.01 -3.52 -1.42; Al -2.42 -1.48 -2.89; Al -3.87 0.53 -1.43; Al 3.33 2.55 -0.01"}, "end of the exchange": {"nearest_neighbours_A": "1 Al at 2.35, 1 Al at 2.40, 1 Al at 2.45, 1 Al at 2.50, 1 Al at 2.52, 1 Al at 2.53, 2 Al at 2.67", "height_over_the_clean_slab's_outermost_atom_A": -0.5, "most_displaced_atom_of_the_slab": "Al, by 2.19 Å, with its neighbours 1 Co at 2.40, 1 Al at 2.63, 1 Al at 2.70, 1 Al at 2.75 Å", "place": "in the place of the atom that it pushed out", "adatom's_Bader_charge_e": -2.98, "adatom's_Hirshfeld_moment_muB": 0.0, "change_in_the_work_function_eV": 0.11, "atoms_around_the_adatom_A": "Co 0.00 0.00 0.00; Al -0.03 0.11 -2.35; Al 0.66 -1.68 1.59; Al -1.35 -1.91 -0.74; Al 1.35 1.99 -0.69; Al 1.36 -1.87 -1.01; Al -1.35 2.02 -0.72; Al -2.62 0.05 0.51; Al 2.61 -0.04 0.54; Al 2.82 0.11 -2.31; Al -2.85 0.09 -2.29; Al -0.10 -4.01 0.64; Al -0.02 4.11 0.52"}}, "clean_surface": {"work_function_eV": {"r²SCAN+rVV10": 4.03, "PBEsol": 4.01, "RPBE": 3.91}}, "free_atom": {"moment_muB": {"r²SCAN+rVV10": 3.0, "PBEsol": 3.0, "RPBE": 3.0}}, "notes_on_the_results": {"doubts": ["The search met a structure in which the atom has gone beneath the surface, or displaced or reacted with its atoms, and which is 0.60 eV lower in r²SCAN+rVV10. So any barriers are those of a metastable adatom. In r²SCAN+rVV10 that structure is the exchange's end."]}, "run_times": ["r²SCAN+rVV10 relaxation of a bulk metal in the DFT code (1 atoms): 7 s on 8 vCPUs (AMD EPYC).", "r²SCAN+rVV10 relaxation of a clean slab (84 atoms): 137 s on 16 vCPUs (AMD EPYC).", "search for sites and paths on the learned potential PET-OMat-S v1.0.0 (85 atoms): 471 s on 8 vCPUs (AMD EPYC).", "r²SCAN+rVV10 single points that steer the search in the DFT code, 5 runs (85 atoms): 127 to 377 s each on 16 vCPUs (AMD EPYC, Intel Xeon).", "search for sites and paths on the learned potential PET-OMat-S v1.0.0, corrected to the DFT points so far, 2 runs (85 atoms): 243 to 407 s each on 8 vCPUs (AMD EPYC).", "r²SCAN+rVV10 points that settle a minimum, and its search for lower states, in the DFT code, 2 runs (85 atoms): 423 to 655 s each on 16 vCPUs (AMD EPYC, Intel Xeon).", "r²SCAN+rVV10 points that settle a saddle, and its search for lower states, in the DFT code, 3 runs (85 atoms): 347 to 3,516 s each on 16 vCPUs (AMD EPYC, Intel Xeon).", "r²SCAN+rVV10 single point of a clean slab, with the search for lower states, in the DFT code (84 atoms): 254 s on 16 vCPUs (Intel Xeon 6975P-C).", "r²SCAN+rVV10 states of a free atom in the DFT code (1 atoms): 152 s on 8 vCPUs (AMD EPYC).", "r²SCAN+rVV10 single points for the adatom's vibrations in the DFT code, 2 runs (85 atoms): 277 to 575 s each on 16 vCPUs (AMD EPYC 9755, Intel Xeon).", "PBEsol relaxation of a bulk metal in the DFT code (1 atoms): 5 s on 8 vCPUs (AMD EPYC).", "PBEsol relaxation of a clean slab, 2 runs (84 atoms): 12 to 55 s each on 16 vCPUs (AMD EPYC).", "PBEsol single point of a clean slab, with the search for lower states, in the DFT code (84 atoms): 99 s on 16 vCPUs (AMD EPYC).", "PBEsol states of a free atom in the DFT code (1 atoms): 26 s on 8 vCPUs (AMD EPYC).", "PBEsol points that settle a minimum, and its search for lower states, in the DFT code (85 atoms): 137 s on 16 vCPUs (AMD EPYC).", "PBEsol points that settle a saddle, and its search for lower states, in the DFT code, 3 runs (85 atoms): 250 to 367 s each on 16 vCPUs (AMD EPYC, Intel Xeon).", "RPBE relaxation of a bulk metal in the DFT code (1 atoms): 6 s on 8 vCPUs (AMD EPYC).", "RPBE relaxation of a clean slab, 2 runs (84 atoms): 13 to 66 s each on 16 vCPUs (AMD EPYC).", "RPBE single point of a clean slab, with the search for lower states, in the DFT code (84 atoms): 122 s on 16 vCPUs (AMD EPYC).", "RPBE states of a free atom in the DFT code (1 atoms): 30 s on 8 vCPUs (AMD EPYC).", "RPBE points that settle a minimum, and its search for lower states, in the DFT code (85 atoms): 153 s on 16 vCPUs (AMD EPYC).", "RPBE points that settle a saddle, and its search for lower states, in the DFT code, 3 runs (85 atoms): 206 to 368 s each on 16 vCPUs (AMD EPYC, Intel Xeon)."]}